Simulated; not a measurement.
{"formula": "Ag2AuGaF6", "space_group": "C2/m", "property": "band gap under pressure", "method": {"name": "r²SCAN, from cells of slightly less and more volume with the shape and atoms relaxed, at 0 K", "program": "dft", "known_error": "In our tests of r²SCAN on nine mostly stiff crystals without moments, the gap's dE/d ln V was on average 1.0 eV from the measured one and its dE/dP 7 meV per GPa, though a soft crystal's error per GPa can be many times that."}, "notes": ["The slopes leave out spin–orbit coupling, which can change them.", "The remaining notes are on the crystal's structure and ground state.", "r²SCAN puts Cu's and Ag's filled d levels too high, so such a compound's gap is typically 1 to 2 eV too narrow, and can close."], "values": {"gap_slope_with_pressure_meV_per_GPa": -41.0, "gap_slope_with_log_volume_eV": 2.08, "least_direct_gap_slope_with_log_volume_eV": 1.37, "hydrostatic_bulk_modulus_GPa": 50.8}, "structure": {"cell": {"a": 6.992, "b": 8.442, "c": 5.07, "beta": 110.9}, "sites": [["Ag", "4g", 0, 0.1729, 0], ["Au", "2c", 0, 0, 0.5], ["Ga", "2d", 0, 0.5, 0.5], ["F", "4i", 0.3069, 0, 0.6992], ["F", "8j", 0.1534, 0.3425, 0.7432]], "relaxed_in": "r²SCAN", "starting_structure": "a calculated one from the Alexandria database"}, "ground_state": {"method": "r²SCAN", "program": "dft", "energy_above_hull_meV_per_atom": 42, "band_gap_eV": 1.64, "band_gap_with_spin_orbit_eV": 1.62, "magnetic_order": "none"}, "notes_on_the_results": {"notes": ["With 2% less and more volume (steps of 0.02 in ln V), and the shape and atoms relaxed, the pressure changes by +1.06 and −0.97 GPa, which is a bulk modulus of 50.8 GPa. Each 1% of volume changes a by 0.30%, b by 0.53% and c by 0.33%, and the angles too.", "The r²SCAN gap changes by −43 meV when squeezed and by +41 meV when stretched, so dE/d ln V is 2.08 eV and dE/dP is −41.0 meV per GPa.", "The least direct gap changes by −28 meV when squeezed and by +27 meV when stretched, so its dE/d ln V is 1.37 eV and its dE/dP is −27.0 meV per GPa."]}, "run_times": {"this_property": ["r²SCAN relaxation in a fixed cell, 9 runs (10 atoms, 288 k-points): from 11 s (2 steps) to 16 s (5 steps) on 16 vCPUs (AMD EPYC), summing to 1.9 min.", "r²SCAN single point with band energies, 3 runs (10 atoms, 80 k-points, bands at 66 k-points): 9 to 13 s each on 4 vCPUs (AMD EPYC), summing to 34 s.", "Together these used 33 vCPU-minutes."]}}